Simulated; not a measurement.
{"formula": "La2YHfAs4", "space_group": "P2/m", "property": "optical response and colour of a metal", "method": {"name": "r²SCAN+rVV10", "program": "dft", "known_error": "In our tests on 21 metals, its reflectance near 633 nm missed the measured one by 4 percentage points in the median, but by 19 to 28 in copper, TiN and AuAl₂, and in an earlier test by 38 in VN."}, "notes": ["The spectrum is that of independent particles, without local fields or spin–orbit coupling. The free electrons' damping isn't calculated, but taken as 0.1 eV. The transitions between bands are smeared by 0.1 eV, and their lifetimes, which would smooth peaks and dips, are left out.", "A reflectance is a flat surface's at normal incidence, and the colour is that of its mirror reflection in daylight. They and ε are means over polarisations. The film is free-standing and has that mean ε, and the sunlight is AM1.5G. The sphere is far smaller than the wavelength, and a value for a range is a mean over photon energy.", "r²SCAN+rVV10 misplaces the f levels of La, so the transitions from or to them are unreliable.", "The lowest plasmon is taken as the first energy at which ε₁ rises through zero with an ε₂ under 2, or under 5 if that zero is sharp. The strongest peak of energy loss can lie far higher."], "values": {"unscreened_plasma_energy_of_free_electrons_eV": 3.66, "least_unscreened_plasma_energy_over_polarisations_eV": 3.59, "polarisation_of_plasmon_and_onset": "none, as they are those of the mean ε", "lowest_plasmon_eV": 0.96, "interband_onset_eV": null, "width_of_clear_window_above_plasmon_eV": 0.15, "reflectance_percent": {"450 nm": 38, "550 nm": 38, "633 nm": 36, "650 nm": 36}, "permittivity_at_633_nm": {"ε1": 11, "ε2": 9.1}, "interband_ε2": {"0.5 eV": 2.9, "0.75 eV": 0.87, "1 eV": 0.56, "1.25 eV": 4.0, "1.5 eV": 6.6, "2 eV": 9.3, "3 eV": 10, "5 eV": 10}, "colour_CIELAB": {"L*": 68, "a*": -1, "b*": 0, "C*": 1}, "sunlight_absorbed_by_an_opaque_piece_percent": 62, "daylight_through_a_10_nm_film_percent": 37, "width_of_hyperbolic_range_eV": 0.0, "absorption_of_a_small_sphere_in_water_um2_per_um3": {"400 to 700 nm": 11, "700 to 1350 nm": 5.5}, "mean_interband_ε2_from_800_to_2500_nm": 2.7}, "structure": {"cell": {"a": 7.157, "b": 4.124, "c": 7.212, "beta": 109.13}, "sites": [["La", "1a", 0, 0, 0], ["La", "1e", 0.5, 0.5, 0], ["Y", "1f", 0, 0.5, 0.5], ["Hf", "1g", 0.5, 0, 0.5], ["As", "2m", 0.2531, 0, 0.7279], ["As", "2n", 0.2687, 0.5, 0.2779]], "relaxed_in": "r²SCAN+rVV10", "starting_structure": "a calculated one from the Alexandria database"}, "ground_state": {"method": "r²SCAN+rVV10", "program": "dft", "energy_above_hull_meV_per_atom": 20, "magnetic_order": "none"}, "notes_on_the_results": {"notes": ["The free electrons' plasma energy is 3.66 eV (3.7 along b, 3.7 at 8° from c and 3.6 nearly perpendicular to the bc plane). With the transitions between bands, the lowest plasmon lies at 0.96 eV, where the mean ε₁ rises through zero and ε₂, with the free electrons' part, is 2.1. With such a loss a zero counts only if its width is under a fifth of its energy, and this one's width is 0.10 eV, which depends on the assumed damping.", "Up to 8 eV, the mean ε₂ of the transitions between bands has local peaks of 12 at 2.6 eV and 11 at 4.3 eV. It is already over 1 at 0.3 eV, the lowest energy that is looked at, so no onset is given. But it falls under 1 higher up. Counting only energies below 5 eV, it stays there longest from 0.72 eV, and that stretch ends at 1.11 eV. It stays under 1 from the plasmon up to 1.11 eV, which is a clear window of 0.15 eV.", "Between 0.5 and 5 eV, a small sphere of it in water absorbs with its most prominent peak at 0.88 eV, where its cross-section for each volume is 36 μm² per μm³ and ε is −3.6 + 2.4i for the polarisation that absorbs most. By 5 eV that cross-section has risen further, to 45. The sphere's plasmon needs ε₁ near −3.5 and a small ε₂.", "From 5.07 eV to 6.20 eV, ε₁ is negative for one polarisation and positive for another. But to count as hyperbolic it has to be larger in size than ε₂ in both, and no such range is 0.05 eV wide. Within that stretch it comes nearest at 5.26 eV, where ε is −0.95 + 9.3i at 13° from a and 0.92 + 9.1i at 32° from c."]}, "run_times": {"this_property": ["r²SCAN+rVV10 single point with independent-particle optics (8 atoms, 288 k-points, 72-point k-mesh for the optics, 151 bands, k·p interpolation between the k-points): 37 s on 16 vCPUs (AMD EPYC)."]}}